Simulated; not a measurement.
{"formula": "AgMgAlF6", "space_group": "P-31c", "property": "surface energy and band edges", "of": {"face": "(1 0 -1 0)", "termination": "half a plane of Ag, with 2 F at 0.11 Å beneath it as cut"}, "method": {"name": "r²SCAN on a slab, with HSE06 for the band edges that are marked so", "program": "dft", "known_error": "In our tests on ten faces, ionisation energies were on average 0.4 eV off in HSE06 and 0.8 in r²SCAN, and up to 1.1 and 1.7 too low (MgO), and seven faces' affinities 0.3 and 0.4 eV off on average, and up to 0.9 and 1.2; the surface energy is untested."}, "notes": ["The cut leaves half of one plane on each side, and a face that ends in a whole plane can have very different values.", "The cut breaks 11.4 Ag–F (2.47 Å) and 7.6 Mg–F (1.99 Å) bonds per nm², for the two new faces together.", "The slab is bare and stoichiometric. A learned potential (PET-OMat) chose its cut and starting positions, from which r²SCAN relaxed it, with its middle held. A reconstruction may have been missed.", "The remaining notes are on the crystal's structure and ground state.", "r²SCAN puts Cu's and Ag's filled d levels too high, so such a compound's gap is typically 1 to 2 eV too narrow, and can close."], "caution": "Some of these results are doubtful; see the notes after them.", "values": {"surface_energy_J_per_m2": 0.84, "ionisation_energy_eV": 5.92, "electron_affinity_eV": 2.38, "ionisation_energy_hse06_eV": 7.03, "electron_affinity_hse06_eV": 1.89, "gap_at_face_eV": 3.54, "tensile_surface_stress_averaged_over_directions_N_per_m": -0.4, "outer_atoms_move_out_from_slab_middle_A": {"Ag": 0.48}}, "structure": {"cell": {"a": 5.102, "c": 10.316}, "sites": [["Ag", "2b", 0, 0, 0], ["Mg", "2c", "1/3", "2/3", 0.25], ["Al", "2d", "2/3", "1/3", 0.25], ["F", "12i", 0.0253, 0.3874, 0.6517]], "relaxed_in": "r²SCAN", "starting_structure": "a calculated one from the Alexandria database", "slab": {"atoms": 180, "thickness_A": 22.1, "surface_cell": {"a": 10.2, "b": 10.32, "gamma": 90.0}}}, "ground_state": {"method": "r²SCAN", "program": "dft", "energy_above_hull_meV_per_atom": 39, "magnetic_order": "none"}, "notes_on_the_results": {"notes": ["Relaxing moves Ag atoms by up to 2.7 Å, so the values are of a face that has rearranged, and may no longer end as it was cut.", "Another cut of this face gives 0.75 J/m²."]}, "run_times": {"this_property": ["The learned potential PET-OMat, first guess at the structure, which DFT may not use (18 atoms): 8 s on 4 vCPUs (AMD EPYC).", "The learned potential PET-OMat, screening and relaxations of candidate slabs, 4 runs: from 2.6 min (at most 128 atoms, 1 face) to 7.3 min (at most 128 atoms, 13 faces) on 16 vCPUs, summing to 18 min.", "r²SCAN relaxation in a fixed cell, 8 runs (cell with vacuum): from 33 s (54 atoms, 8 k-points, 6 steps) to 3.0 min (180 atoms, 4 k-points, 7 steps) on 16 vCPUs (Intel Xeon), summing to 10 min.", "r²SCAN single point, 12 runs: from 10 s (36 atoms, 36 k-points) to 73 s (180 atoms, 4 k-points, cell with vacuum) on 16 vCPUs, summing to 6.5 min.", "r²SCAN single point, 4 runs: from 15 s (18 atoms, 64 k-points) to 36 s (36 atoms, 24 k-points) on 4 vCPUs (Intel Xeon), summing to 97 s.", "r²SCAN single point with band energies, 4 runs (cell with vacuum): from 57 s (72 atoms, 12 k-points, bands at 29 k-points) to 4.0 min (180 atoms, 4 k-points, bands at 14 k-points) on 16 vCPUs (Intel Xeon), summing to 9.3 min.", "r²SCAN single point with band energies (18 atoms, 32 k-points, bands at 1 k-point): 8 s on 4 vCPUs (Intel Xeon).", "HSE06 single point with band energies (18 atoms, 32 k-points, bands at 2 k-points): 17 s on 16 vCPUs (AMD EPYC).", "HSE06 single point, 4 runs (cell with vacuum): from 40 s (54 atoms, 6 k-points) to 4.8 min (108 atoms, 4 k-points) on 16 vCPUs, summing to 7.7 min.", "Together these used 14 vCPU-hours.", "These runs were for 4 cuts of its faces together."]}}